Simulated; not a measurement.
{"step": "Al(C2H5)2F* → Al(C2H5)F* + C2H5*", "face": "Ni₂Al₃(10-11)", "about": "Part of a network of reactions for the thermal atomic layer deposition of Ni2Al3 on itself. The slab was cut from the crystal at rev-vdW-DF2's lattice (a = 4.023, c = 4.895 Å), and is 8.5 Å thick, with its lowest 56% of atoms held and Al outermost. In rev-vdW-DF2 it had the lowest surface energy of 27 endings of 9 low-index faces that aren't polar, each in its smallest cell, at chemical potentials midway between those of the film's equilibria with its two neighbouring solids. In rev-vdW-DF2's tests of this slab with Cl, CO and an adatom, a finer k-mesh than the energies' moved an energy of adsorption by up to 0.01 eV (0.9%), a wider cell (where the site was the same) by 0.01 eV (0.9%), and more held layers by 0.04 eV (2.9%), where the percentages are of those energies' mean size.", "method": "Plane-wave PAW DFT in our DFT code. rev-vdW-DF2 made the structures and vibrations, from starts that learned potentials proposed, and r²SCAN+rVV10, optB88-vdW and RPBE are single points on those structures. optB88-vdW is close kin to rev-vdW-DF2, so their agreement shows little, and RPBE has no dispersion, so it binds large fragments too weakly. A star marks what is adsorbed. Each fragment is alone in its cell on a clean face, where a film that grows is crowded and rough. Energies are electronic, with no zero-point energy unless they say so. The slab is Al60Ni30, with its lowest 50 atoms held, in a cell of 1.21 nm² by 27.5 Å, with a dipole correction. Its k-mesh is 2×2 shifted for structures and 3×3 for energies, which are extrapolated from a Gaussian smearing of 0.2 eV. Each energy had a search for lower electronic states. rev-vdW-DF2's also tested for a magnet, and the other methods have spin only where it found one. Wavenumbers are with the slab held still, so by the reduced mass the stretch of a bond to one of its atoms is too low, by up to about half where that atom is much the lighter. Reactants and products are each at their lowest found, and apart, from runs that aren't among those timed here. Free molecules and solids were relaxed in rev-vdW-DF2 too, in cells and meshes of their own, and each method has one cutoff for them and the slab. Atoms count as bonded within 1.22 times the sum of their covalent radii plus 0.1 Å, and hollows of different stacking aren't told apart.", "search": "The learned potential PET-MAD began 18 scans and 40 guesses with the bonds half made, and refined the lowest, which it also tried at 24 other places. Another learned potential climbed from 32 copies of the lowest tops. DFT tried 4 of the lowest paths, and a lower one may exist. Moves between sites and conformers are taken to be faster than the step. One calculator jumped between all these structures, which is the likely cause of any warning on its trajectory's energy.", "known_errors": ["Against 15 barriers of small molecules on Ru, Rh, Ir and NiAl, derived from measurements (three are those of functionals that match molecular beams, one of them RPBE), the mean absolute error was 0.41 eV (46% of the mean size) in rev-vdW-DF2, 0.50 (55%) in r²SCAN+rVV10, 0.35 (39%) in optB88-vdW and 0.16 (18%) in RPBE. On average rev-vdW-DF2 put the 7 from the gas 0.56 eV (77%) too low, the 5 splittings on the surface 0.29 eV (31%) too low and the 3 recombinations 0.28 eV (22%) too high. In rev-vdW-DF2, 29 differences between them of over 0.2 eV (0.87 on average) were 58% off, and 86% had the right sign. So rev-vdW-DF2 missed our pass mark (0.2 eV and 25%, with differences under 50% off and 85% right in sign). RPBE met it. Trends between faces are barely tested. No measured case had a halogen, a precursor or a large ligand, or was on Mo or a silicide.", "In all 26 whole reactions that were checked against tabulated enthalpies (of metal halides, carbonyls and RuO₄), all four methods put the way from the gaseous precursor to the film too far uphill, by a mean 1.6 to 1.9 eV a molecule (47% to 57% of the mean size). Their spread doesn't show this error, and how it's shared among the steps is unknown.", "A random 162 steps were searched again on PET-MAD alone, about three times as hard and from another seed. In rev-vdW-DF2 its top was over 0.1 eV lower (about 14% of a typical barrier) in 24, and that much higher in 11. Only 10 of the lower ones were converged saddles that lead to the products, and those were at most 0.5 eV lower.", "As a test of the program alone, VASP made r²SCAN+rVV10 single points on the same structures for 1099 steps of smaller fragments without spin. Its barriers differed from our DFT code's by a mean 0.004 eV (0.6% of their mean size), and by at most 0.03."], "outcome": "The top is a saddle that was converged on DFT's forces, with a negative curvature along its mode. DFT relaxations from its two sides gave the structures before and after it. Those could stop at 0.05 eV/Å, so either may be a shelf and no true minimum.", "top_above_the_reactants_eV": {"rev-vdW-DF2": 0.28, "r²SCAN+rVV10": 0.23, "optB88-vdW": 0.36, "RPBE": 0.41, "range": "0.18 eV, 56% of their mean size (0.13 eV without RPBE)"}, "top_above_the_free_molecule_eV": {"rev-vdW-DF2": -1.61, "r²SCAN+rVV10": -1.81, "optB88-vdW": -1.66, "RPBE": -0.62, "range": "1.19 eV, 84% of their mean size (0.20 eV without RPBE)", "signs": "agree"}, "reaction_energy_eV": {"rev-vdW-DF2": -0.29, "r²SCAN+rVV10": -0.37, "optB88-vdW": -0.23, "RPBE": -0.34, "range": "0.14 eV, 46% of their mean size (0.14 eV without RPBE)", "signs": "agree"}, "rates": {"about": "By transition-state theory, at kT/h over the highest in free energy of the top and the two sides, with no tunnelling, diffusion or count of equivalent paths. Where two fragments meet, a constant is per site, and is to be multiplied by both coverages. The adsorbate's atoms vibrate harmonically on a rigid slab, with imaginary modes and those under 50 cm⁻¹ raised to that, which understates the entropy of what is loosely bound.", "°C": [200, 300, 400], "forward": {"rev-vdW-DF2_zero_point_change_to_the_top_eV": 0.0, "rev-vdW-DF2_prefactor_over_the_top_at_300_°C_per_s": "9.2e+11", "log10_rate_constant_per_s": {"rev-vdW-DF2": [9.0, 9.5, 9.9], "r²SCAN+rVV10": [9.5, 9.9, 10.2], "optB88-vdW": [8.2, 8.8, 9.3], "RPBE": [7.6, 8.4, 8.9], "range": [1.9, 1.5, 1.3], "range_without_RPBE": [1.3, 1.1, 0.9]}}, "backward": {"rev-vdW-DF2_zero_point_change_to_the_top_eV": 0.0, "rev-vdW-DF2_prefactor_over_the_top_at_300_°C_per_s": "1.1e+12", "log10_rate_constant_per_s": {"rev-vdW-DF2": [6.0, 7.1, 7.8], "r²SCAN+rVV10": [5.7, 6.8, 7.6], "optB88-vdW": [5.9, 7.0, 7.7], "RPBE": [4.1, 5.5, 6.5], "range": [1.9, 1.6, 1.3], "range_without_RPBE": [0.3, 0.3, 0.2]}}, "from_the_gas": {"about": "Of an ideal gas that is trapped at every collision, and then either leaves or takes this step, on 15 sites a nm².", "collisions_per_site_and_s_at_10_Pa": [7900.0, 7200.0, 6600.0], "log10_chance_per_collision": {"rev-vdW-DF2": [0.0, 0.0, 0.0], "r²SCAN+rVV10": [0.0, 0.0, 0.0], "optB88-vdW": [0.0, 0.0, 0.0], "RPBE": [-0.2, -0.8, -1.4], "range": [0.2, 0.8, 1.4], "range_without_RPBE": [0.0, 0.0, 0.0]}}}, "in_rev-vdW-DF2": {"apart": {"Al(C2H5)2F*": "Al to 1 Al; F to 1 Al", "Al(C2H5)F*": "Al to 4 Al; F to 1 Al", "C2H5*": "C to 1 Al"}, "along_the_path": {"before": {"eV_against_the_top_on_the_structures_mesh": -0.05, "parting_Al1–C2_Å": 2.11, "bonded": "Al to 4 Al; C to 1 Al; F to 1 Al"}, "top": {"eV_against_the_top_on_the_structures_mesh": 0.0, "parting_Al1–C2_Å": 2.48, "bonded": "Al to 4 Al; C to 1 Al; F to 1 Al"}, "after": {"eV_against_the_top_on_the_structures_mesh": -0.12, "parting_Al1–C2_Å": 3.3, "bonded": "Al to 3 Al; C to 1 Al; F to 1 Al"}}, "at_the_top": {"bonds_to_the_slab_Å": {"Al1–Al(s)": [2.7, 2.78, 2.8, 2.9], "C2–Al(s)": [2.11], "F16–Al(s)": [1.91]}, "own_bonds_Å": {"Al1–C2": 2.48, "C2–C5": 1.53, "Al1–C9": 1.98, "C9–C12": 1.54, "Al1–F16": 1.84}, "bader_charge_e": -1.03, "bader_charges_e": {"Al1": 1.46, "C2": -0.76, "C5": 0.02, "C9": -0.64, "C12": 0.03, "F16": -0.98}, "work_function_eV": {"clean": 3.87, "with_it": 3.83}, "largest_move_of_a_slab_atom_Å": 0.43, "wavenumbers_cm-1": "54i 7 59 75 85 98 129 148 156 178 207 227 242 267 324 380 452 505 597 612 862 902 933 939 975 983 1149 1167 1181 1214 1359 1361 1390 1396 1416 1431 1442 1452 2846 2874 2913 2917 2919 2938 2955 2970 2971 2984", "structure_Å": "Al1 0.00 0.00 2.05; C2 1.25 2.12 2.34; H3 0.42 1.95 3.06; H4 1.19 3.22 2.24; C5 2.59 1.73 2.98; H6 2.64 2.00 4.04; H7 3.43 2.24 2.48; H8 2.79 0.65 2.90; C9 0.23 -0.72 3.88; H10 0.29 0.11 4.60; H11 1.20 -1.25 3.94; C12 -0.90 -1.68 4.26; H13 -0.77 -2.10 5.27; H14 -0.96 -2.54 3.56; H15 -1.89 -1.18 4.23; F16 -1.53 1.03 1.96; Al(s) -1.75 1.17 0.07; Al(s) 1.62 -0.83 -0.05; Al(s) 1.08 1.86 0.25; Al(s) -1.01 -1.57 0.10"}}, "notes": ["No barrier was sought between the gas and its adsorbed state."], "run_times": ["a search for a fragment's poses with the learned potential PET-MAD (106 atoms): 1,052 s on 16 vCPUs (Intel Xeon).", "a search for a step's saddles with the learned potential PET-MAD (106 atoms): 928 s on 16 vCPUs (AMD EPYC).", "rev-vdW-DF2 search for a saddle and its ends in our DFT code, with the learned potential PET-MAD choosing the steps, 2 runs (106 atoms): 447 to 1,720 s each on 16 vCPUs (AMD EPYC, Intel Xeon).", "rev-vdW-DF2 relaxation of a slab in our DFT code (90 atoms): 31 s on 16 vCPUs (AMD EPYC).", "rev-vdW-DF2 single point on a slab in our DFT code, with a search for lower electronic states, 3 runs (90 to 106 atoms): 22 to 650 s each on 16 vCPUs (AMD EPYC, Intel Xeon).", "r²SCAN+rVV10 single point on a slab in our DFT code, with a search for lower electronic states, 2 runs (90 to 106 atoms): 208 to 209 s each on 16 vCPUs (AMD EPYC, Intel Xeon).", "optB88-vdW single point on a slab in our DFT code, with a search for lower electronic states, 2 runs (90 to 106 atoms): 112 to 123 s each on 16 vCPUs (Intel Xeon).", "RPBE single point on a slab in our DFT code, with a search for lower electronic states, 2 runs (90 to 106 atoms): 42 to 205 s each on 16 vCPUs (AMD EPYC, Intel Xeon).", "searches for saddles and their ends with a learned potential, and not DFT (106 atoms): 20 s on one shared H100.", "rev-vdW-DF2 force constants of an adsorbate by finite differences in our DFT code, 3 runs (106 atoms): 444 to 1,178 s each on 16 vCPUs (AMD EPYC, Intel Xeon)."]}